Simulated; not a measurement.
{"title": "Selective deposition: a molecule's loss from a full layer of EtI [iodoethane] on bare TiN(100), by H₂ [hydrogen]", "notation": "A star marks what is bound to the surface. Where an atom or a bond is called the face's, it may be the layer's.", "scope": "Only a few sorts of loss were searched, and “the by-product” is whatever leaves the layer. The co-reactant has to react within the layer. Any that splits elsewhere on the metal and diffuses in is left out. No other isomer of what leaves was searched.", "series": [{"series": "Selective deposition: a molecule's loss from a layer of EtI [iodoethane] on each surface, by H₂ [hydrogen]", "what_changes": "the surface"}, {"series": "Selective deposition: a molecule's loss from a layer of each inhibitor on bare TiN(100), by H₂ [hydrogen]", "what_changes": "the inhibitor"}, {"series": "Selective deposition: a molecule's loss from a layer of EtI [iodoethane] on bare TiN(100), by each co-reactant", "what_changes": "the co-reactant"}], "method": {"slab": "The slab was cut from the bulk crystal, with 4 atomic layers. The lowest 2 are held at the bulk's places. Its pattern was then repeated in a wider cell. It carries a layer of C₂H₅ and I from EtI, held by C–Ti bonds (EtI → C₂H₅* + I*), with 3 in the cell, or 1.7 per nm². Learned potentials proposed that packing, and it's full by our own criterion. For each sort of loss up to three molecules were tried, from the half that the potential finds better held (or the nearest pairs, for a disulfide), and the easiest is given. A weaker one may go sooner, and the last ones later. For this record DFT relaxed all but the 80 held atoms of the slab's 184 (Ti₈₀C₆H₁₅N₈₀I₃), in a periodic cell of 13.36 by 13.36 Å at 90° (1.78 nm²) that is 25 Å high.", "dft": "Plane-wave PAW DFT, with a cutoff of 510 eV (around which the plane waves fade out), a 2×2 mesh of k-points shifted from Γ by 0.5 and 0.5 of a step, Gaussian smearing of 0.2 eV and a dipole correction. Each gas is one molecule in a box, at the same cutoff. Structures were converged on r²SCAN+rVV10's own forces, to 0.03 eV/Å unless a doubt says otherwise, by our optimiser, in which a learned potential only chooses the next point. Each energy is then a single point with a search for lower electronic states, magnetic ones included. The values in optB88-vdW, rev-vdW-DF2 and RPBE are such single points on r²SCAN+rVV10's structures, and not those methods' own minima or saddles. RPBE has no dispersion term, so can put a state that dispersion binds, as it does a large adsorbed molecule, far too high.", "search_for_poses": "The bound state is the lowest unreacted one that the searches for reactions met, so only places near the reacting sites were tried.", "search_for_reactions": "The sorts of reaction were chosen by rule, from the molecule's groups and the face's sites. Each was searched with the potential PET-MAD (PET-MAD-S 1.6, learned from r²SCAN without spin), with D3(BJ) added, from many docked starts at a few sites of each kind, by climbing from half-made bonds and by driving them. DFT followed the likeliest paths of the likeliest sorts, going by their tops and by how firmly their products are held. A product is its own path's, and a lower one may lie at another site. A saddle has a negative curvature in DFT, and was followed down on both sides. No barrier was searched for between the gas, the bound state and a path's own start. A lower path, or another reaction altogether, may exist.", "warnings": "The optimiser's points go through the program's interface for dynamics, which can warn of a trajectory's energy whenever the search jumps to an unrelated structure. A real change of electronic state at a given structure shows against its single point, and is then listed as a doubt.", "states": "All of these are r²SCAN+rVV10's, unless a key names another method. An atom's number is its place in the cell, and a bonded neighbour is any atom within about 1.3 times the sum of the covalent radii, which at a saddle can be a mere contact. Energies count from the surface before the step, with any arriving gas far away. An imaginary wavenumber is from DFT's curvature along a direction that the optimiser's model gave, so its size is a lower limit. Where a molecule has no bound empty level, its LUMO is a state of its box. A d band's centre is taken from 10 eV below the Fermi level to 5 eV above. The dipole is the whole cell's, and is positive where its positive end is on top. Lists of vibrations hold the other atoms still, and so can give a smaller imaginary one. Positions are those of the molecule and the atoms that hold it, with the vacuum along +z."}, "known_errors": ["This method's transition states missed our check against measurements: r²SCAN+rVV10 put 18 of 19, mostly of small molecules on silicon and metals, lower against the gas than experiments do, and was off by 0.38 eV on average (76% of their mean size, or 3.7 decades in a rate at 250 °C), and rev-vdW-DF2 by 0.30 eV (59%). A second check judged r²SCAN+rVV10's mean errors by pass marks that we fixed beforehand. Its measurements are mostly of small molecules, and its desorptions mostly of weakly bound ones, near 200 K. The 55 free-energy barriers to desorption from metals were 22% off, mostly too high, which passes, but is no better than guessing one value for all (rev-vdW-DF2 was 30% off, mostly too low, and misses). Without Au and Ag r²SCAN+rVV10's error is 32%, which would miss. The 31 on bare oxides and graphite were 18% off, which passes (rev-vdW-DF2 was 29% off, and misses). The 20 prefactors of desorption were 1.5 decades off, mostly too high, which only just passes, but is no better than guessing one value for all. The 16 free-energy barriers to a first reaction on metals were 26% off, mostly too low, which misses (rev-vdW-DF2 was 26% off, mostly too low, and misses). The 14 free-energy barriers to a layer's decomposition on metals were 51% off, mostly too high, which misses, and is no better than guessing one value for all (rev-vdW-DF2 was 50% off, and misses). The worst was four times too high, in a perfect layer that left its fragments no free site, and 3 more layers gave no value. The 10 chances that a precursor reacts at a collision were 4.2 decades off, too high in 8, which misses, and is no better than guessing one value for all (rev-vdW-DF2 was 4.0 decades off, too high in 8, and misses). About half of those references are our estimates from the dose that saturates a face, whereas the calculation is for its best site. The 12 chances that H₂ or CH₄ reacts at a collision with a metal were 1.6 decades off, too high in 12, which passes (rev-vdW-DF2 was 1.0 decades off, too high in 10, and passes). The 43 full layers' densities were 27% off, which misses. On metals the outcome was right for 42 of 43 molecules that react on heating, and 18 of 27 that leave whole, which misses. Another 5 of its slowest cases hadn't ended. No rate was checked for a precursor of Mo, Ru or Hf, on a native oxide, or for any precursor on a layer.", "Outside the rates, energies are electronic ones, extrapolated to no smearing, with no zero-point, thermal or entropy terms and no spin–orbit coupling. They hold for this slab and coverage, and the slab's size wasn't varied for this case.", "The layer is one small, perfect patch, and its neighbours' rearranging adds noise to every energy. A molecule beside a gap, a step or an earlier loss may go much sooner. One that has made further bonds to the face or to its neighbours, which this layer leaves out, may go much later.", "These are calculated steps on ideal slabs, and no forecast of whether or where a film grows, even where the methods agree. A rule that we built on such steps called 22 of 50 published cases of selective deposition rightly (44%), where always saying “no selectivity” gets 25."], "doubts": ["Some of these results are doubtful; see the notes after them."], "binding": {"value": {"quantity": "adsorption energy, which is negative where it binds. With its sign turned it's the barrier to desorption, if none lies in the way of adsorption", "eV": {"r²SCAN+rVV10": -0.29, "optB88-vdW": -0.24, "rev-vdW-DF2": -0.23, "RPBE": 0.08}, "agreement": "The slab's 3 methods with dispersion agree on the sign, and span 0.06 eV, or 21% of r²SCAN+rVV10's value. RPBE, without dispersion, has the opposite sign to r²SCAN+rVV10."}, "held_by": "no bond or hydrogen bond, going by distances", "shortest_distances_Å": {"its H to the face's Ti": 2.16}, "its_most_stretched_bond": "H–H, by 3%", "states": {"the surface alone": {"bonded_neighbours_Å": {"Ti135": "N115 2.00, N153 2.11, N141 2.11, N152 2.11, N147 2.12"}, "bader_charges_e": {"Ti135": 1.87}, "work_function_eV": 4.82, "d_band_centres_from_the_fermi_level_eV": {"Ti135": 0.62}, "dipole_e_Å": -2.29}, "the free molecule": {"bonded_neighbours_Å": {"H185": "H186 0.74", "H186": "H185 0.74"}, "bader_charges_e": {"H185": 0.0, "H186": 0.0}, "homo_lumo_gap_eV": {"r²SCAN+rVV10": 10.91}}, "the bound molecule": {"bonded_neighbours_Å": {"Ti135": "N115 2.05, N152 2.12, N153 2.12, N141 2.12, N147 2.12", "H185": "H186 0.76", "H186": "H185 0.76"}, "bader_charges_e": {"Ti135": 1.86, "H185": 0.03, "H186": -0.04, "sum over the atoms from the gas": -0.01}, "work_function_eV": 4.8, "dipole_e_Å": -2.26}}, "vibrations": {"method": "r²SCAN+rVV10, harmonic, with imaginary wavenumbers written as negative", "moving_atoms": "H2", "zero_point_energy_less_the_reactants_eV": 0.13, "wavenumbers_per_cm": [4055, 935, 536, 375, 344, 287]}, "positions_Å": "N115 4.01 5.34 10.24; Ti135 4.01 5.34 12.28; N141 6.01 4.66 12.35; N147 1.99 6.01 12.36; N152 3.35 3.34 12.34; N153 4.66 7.36 12.35; H185 4.37 5.49 14.46; H186 3.69 5.15 14.41"}, "reactions": [{"sort": "the group's replacement by the co-reactant", "equation": "C₂H₅* + H₂ → C₂H₆ + H*", "reacting_bonds": {"where_the_path's_search_began": "at a Ti atom bonded to five N, for the first molecule that was tried", "bonds_to_form": ["H186–C162"], "bonds_to_break": ["H185–H186"], "pairs_that_the_search_drew_together": ["H185–Ti128"], "bonds_free_to_break_or_stay": ["C162–Ti140"]}, "outcome": "One saddle was found on the path.", "values": [{"quantity": "barrier, from the bound molecule to the highest saddle", "eV": {"r²SCAN+rVV10": 0.7, "optB88-vdW": 0.74, "rev-vdW-DF2": 0.66, "RPBE": 0.71}, "agreement": "The slab's 3 methods with dispersion span 0.08 eV, or 11% of r²SCAN+rVV10's value."}, {"quantity": "energy of the highest saddle, from the reactants apart", "eV": {"r²SCAN+rVV10": 0.41, "optB88-vdW": 0.5, "rev-vdW-DF2": 0.43, "RPBE": 0.79}, "agreement": "The slab's 3 methods with dispersion agree on the sign, and span 0.09 eV, or 22% of r²SCAN+rVV10's value. RPBE, without dispersion, has the same sign as r²SCAN+rVV10."}, {"quantity": "reaction energy with all the products on the surface, from the reactants apart", "eV": {"r²SCAN+rVV10": -0.59, "optB88-vdW": -0.52, "rev-vdW-DF2": -0.51, "RPBE": -0.26}, "agreement": "The slab's 3 methods with dispersion agree on the sign, and span 0.08 eV, or 14% of r²SCAN+rVV10's value. RPBE, without dispersion, has the same sign as r²SCAN+rVV10."}, {"quantity": "reaction energy with the by-product in the gas, from the reactants apart", "eV": {"r²SCAN+rVV10": -0.04, "optB88-vdW": 0.03, "rev-vdW-DF2": -0.06, "RPBE": -0.59}, "agreement": "The slab's 3 methods with dispersion lie on both sides of zero, and span 0.09 eV, about a value near zero. RPBE, without dispersion, has the same sign as r²SCAN+rVV10."}, {"quantity": "desorption energy of the by-product, which includes the surface's relaxation afterwards, with no barrier searched for", "eV": {"r²SCAN+rVV10": 0.55, "optB88-vdW": 0.54, "rev-vdW-DF2": 0.45, "RPBE": -0.33}, "agreement": "The slab's 3 methods with dispersion agree on the sign, and span 0.10 eV, or 18% of r²SCAN+rVV10's value. RPBE, without dispersion, has the opposite sign to r²SCAN+rVV10."}], "states": [{"state": "the path's start", "is": "a minimum", "energy_eV": -0.23, "lengths_Å": {"H186–C162": 2.69, "H185–H186": 0.76, "H185–Ti128": 2.2, "C162–Ti140": 2.14}}, {"state": "the saddle", "is": "a saddle", "energy_eV": 0.41, "lengths_Å": {"H186–C162": 1.51, "H185–H186": 0.95, "H185–Ti128": 1.91, "C162–Ti140": 2.32}, "angles_deg": {"H185–H186–C162": 155, "Ti140–C162–H186": 74}, "imaginary_wavenumber_per_cm": 984, "bonded_neighbours_Å": {"Ti128": "H185 1.91, N108 2.09, N159 2.11, N147 2.12, N158 2.13, N146 2.13", "Ti140": "N142 2.11, N145 2.12, N146 2.13, N158 2.13, N120 2.16, C162 2.32", "C162": "H166 1.09, H167 1.11, C161 1.52, Ti140 2.32", "H185": "H186 0.95, Ti128 1.91", "H186": "H185 0.95"}, "bader_charges_e": {"Ti128": 1.89, "Ti140": 1.94, "C162": -0.37, "H185": -0.36, "H186": 0.23}, "work_function_eV": 4.79, "dipole_e_Å": -2.26}, {"state": "the path's end", "is": "a minimum", "energy_eV": -0.59, "lengths_Å": {"H186–C162": 1.1, "H185–H186": 2.38, "H185–Ti128": 1.74, "C162–Ti140": 3.03}, "bonded_neighbours_Å": {"Ti128": "H185 1.74, N158 2.12, N159 2.12, N146 2.12, N147 2.13, N108 2.20", "Ti140": "N120 2.02, N142 2.10, N145 2.11, N158 2.12, N146 2.13", "C162": "H167 1.09, H166 1.09, H186 1.10, C161 1.52", "H185": "Ti128 1.74", "H186": "C162 1.10"}, "bader_charges_e": {"Ti128": 1.92, "Ti140": 1.87, "C162": 0.03, "H185": -0.48, "H186": -0.07}, "work_function_eV": 4.76, "dipole_e_Å": -2.22}, {"state": "the surface after the step", "is": "a minimum", "lengths_Å": {"H185–Ti128": 1.74}, "bonded_neighbours_Å": {"Ti128": "H185 1.74, N158 2.11, N146 2.12, N159 2.12, N147 2.14, N108 2.21", "Ti140": "N120 1.99, N142 2.09, N158 2.11, N145 2.11, N146 2.12", "H185": "Ti128 1.74"}, "bader_charges_e": {"Ti128": 1.92, "Ti140": 1.88, "H185": -0.48}, "work_function_eV": 4.94, "dipole_e_Å": -2.4}, {"state": "the leaving gas", "is": "a molecule of C₂H₆", "lengths_Å": {"H186–C162": 1.09}, "bonded_neighbours_Å": {"C162": "H186 1.09, H166 1.09, H167 1.09, C161 1.52", "H186": "C162 1.09"}, "bader_charges_e": {"C162": 0.06, "H186": -0.02}, "homo_lumo_gap_eV": {"r²SCAN+rVV10": 8.37}}], "vibrations_at_its_top": {"method": "r²SCAN+rVV10, harmonic, with imaginary wavenumbers written as negative", "moving_atoms": "C2H7Ti", "zero_point_energy_less_the_reactants_eV": 0.11, "wavenumbers_per_cm": [3067, 3041, 3010, 2922, 2885, 1720, 1500, 1479, 1439, 1397, 1378, 1238, 1192, 1156, 1097, 1007, 932, 845, 597, 546, 354, 303, 264, 240, 234, 211, 175, 124, 78, -990]}, "positions_Å": {"the saddle": "N108 0.00 6.68 10.24; N120 -2.66 5.34 10.26; Ti128 0.00 6.68 12.32; Ti140 -2.67 5.35 12.43; N142 -4.67 6.01 12.33; N145 -3.34 3.33 12.38; N146 -0.66 4.65 12.32; N147 2.01 6.01 12.37; N158 -2.01 7.37 12.29; N159 0.66 8.68 12.33; C161 -3.00 7.08 15.24; C162 -2.58 5.72 14.71; H163 -3.84 7.50 14.66; H164 -2.17 7.80 15.21; H165 -3.37 7.05 16.27; H166 -2.04 5.14 15.48; H167 -3.48 5.11 14.52; H185 -0.38 6.54 14.19; H186 -1.23 6.11 14.16", "the surface after the step": "N108 0.00 6.68 10.23; N120 -2.67 5.34 10.25; Ti128 -0.02 6.68 12.45; Ti140 -2.68 5.34 12.24; N142 -4.66 6.01 12.33; N145 -3.34 3.34 12.38; N146 -0.67 4.66 12.35; N147 2.01 6.01 12.37; N158 -2.02 7.35 12.35; N159 0.66 8.68 12.32; H185 -0.09 6.70 14.18"}}], "rates": {"about": "Rates are by transition-state theory, from each named method's energies on r²SCAN+rVV10's structures, with a value for each temperature. The spread is the range of the methods' logarithms. rev-vdW-DF2 and optB88-vdW are close kin, so their agreement shows little. Gases are ideal, with their translation, rigid rotation, symmetry number and spin. Calculated vibrations are r²SCAN+rVV10's harmonic ones, of the whole molecule and of the surface's light atoms that it engages. A small imaginary one counts as real, and any under 50 cm⁻¹ is raised to that. Every site is taken to cover 0.2 nm², to match the calculated one, to ignore its neighbours and to trap each molecule that strikes it while it's empty. Desorption follows from that by detailed balance. “At once” marks a constant over kT/h, about 10¹³ s⁻¹, where this theory fails and no spread is given. A reaction's rate is how fast an unreacted site is converted for good, if that were its only reaction. A layer's group that leaves as a molecule counts as lost only once it's in the gas. The rate includes the wait for a molecule, so it can't exceed the collisions, and methods that all reach that limit may still differ on the barrier. Tunnelling, other conformers and a weakly bound molecule's free gliding are left out, so the spread isn't the whole error. These are single steps on an ideal face, and not rates of growth.", "celsius": [150, 250, 350, 450], "gas_pressure_Pa": 10, "log10_collisions_with_a_site_per_second": [5.3, 5.2, 5.2, 5.1], "the_whole_molecule": {"vibrations": "calculated", "entropy_of_adsorption_J_per_mol_K_at_250_C_and_1_bar": -111, "desorption": {"log10_rate_constant_per_second": {"r²SCAN+rVV10": [12.6, "at once", "at once", "at once"], "rev-vdW-DF2": ["at once", "at once", "at once", "at once"], "optB88-vdW": ["at once", "at once", "at once", "at once"]}}, "log10_share_of_sites_taken_if_it_did_not_react": {"r²SCAN+rVV10": [-7.4, -7.8, -8.1, -8.3], "rev-vdW-DF2": [-8.1, -8.4, -8.6, -8.8], "optB88-vdW": [-7.9, -8.3, -8.5, -8.7], "spread": [0.7, 0.6, 0.5, 0.5]}}, "reactions": [{"equation": "C₂H₅* + H₂ → C₂H₆ + H*", "vibrations": "calculated", "over_its_transition_state_from_the_bound_molecule": {"log10_prefactor_per_second_at_250_C": 11.9, "arrhenius_activation_energy_eV_at_250_C": {"r²SCAN+rVV10": 0.65, "rev-vdW-DF2": 0.61, "optB88-vdW": 0.69}, "log10_rate_constant_per_second": {"r²SCAN+rVV10": [4.2, 5.7, 6.7, 7.4], "rev-vdW-DF2": [4.7, 6.0, 7.0, 7.6], "optB88-vdW": [3.7, 5.3, 6.3, 7.1], "spread": [1.0, 0.7, 0.7, 0.5]}}, "log10_reverse_rate_constant_per_second": {"r²SCAN+rVV10": [1.3, 3.3, 4.6, 5.6], "rev-vdW-DF2": [1.9, 3.8, 5.1, 6.0], "optB88-vdW": [1.1, 3.1, 4.5, 5.5], "spread": [0.8, 0.7, 0.6, 0.5]}, "desorption_of_its_by_product": {"log10_prefactor_per_second_at_250_C": 15.4, "arrhenius_activation_energy_eV_at_250_C": {"r²SCAN+rVV10": 0.46, "rev-vdW-DF2": 0.37, "optB88-vdW": 0.46}, "log10_rate_constant_per_second": {"r²SCAN+rVV10": [9.8, 10.9, 11.6, 12.1], "rev-vdW-DF2": [11.0, 11.8, 12.4, 12.8], "optB88-vdW": [9.9, 11.0, 11.7, 12.1], "spread": [1.2, 0.9, 0.8, 0.7]}}, "log10_chance_that_a_colliding_molecule_reacts_before_it_leaves": {"r²SCAN+rVV10": [-8.4, -7.4, -6.6, -6.1], "rev-vdW-DF2": [-8.7, -7.6, -6.8, -6.3], "optB88-vdW": [-9.5, -8.2, -7.4, -6.7], "spread": [1.1, 0.8, 0.8, 0.6]}, "log10_rate_per_site_per_second": {"r²SCAN+rVV10": [-3.2, -2.2, -1.5, -1.0], "rev-vdW-DF2": [-3.4, -2.4, -1.6, -1.1], "optB88-vdW": [-4.2, -3.0, -2.2, -1.6], "spread": [1.0, 0.8, 0.7, 0.6]}}]}, "notes_on_the_results": {"doubts": ["The layer is crowded, in that its weakest molecule gains 0.3 eV less than a lone one in r²SCAN+rVV10. Any one molecule's loss can relieve that, so a fast loss may only thin the layer."]}, "run_times": ["r²SCAN+rVV10 relaxation, with the learned potential PET-MAD choosing the steps, 6 runs (178 to 186 atoms): 227 to 1,053 s each on 16 vCPUs (AMD EPYC, Intel Xeon).", "r²SCAN+rVV10 single point, with a search for lower electronic states, 9 runs (178 to 186 atoms): 1,047 to 3,808 s each on 16 vCPUs (AMD EPYC, Intel Xeon).", "r²SCAN+rVV10 relaxation of a molecule in the DFT code, with the learned potential PET-MAD choosing the steps, 2 runs (2 to 8 atoms): 15 to 40 s each on 8 vCPUs (AMD EPYC, Intel Xeon).", "r²SCAN+rVV10 single point of a molecule in the DFT code, with a search for lower electronic states, 2 runs (2 to 8 atoms): 15 to 18 s each on 8 vCPUs (AMD EPYC).", "search for the step's paths with the learned potential PET-MAD and D3(BJ) (186 atoms): 1,443 s on 32 vCPUs (AMD EPYC).", "r²SCAN+rVV10 search for saddles and their ends in the DFT code, with the learned potential PET-MAD choosing the steps (186 atoms): 3,923 s on 16 vCPUs (AMD EPYC).", "anneals by molecular dynamics, and relaxations with a learned potential, and not DFT (178 atoms): 72 s on one shared H100.", "rev-vdW-DF2 single point of a molecule in the DFT code, with a search for lower electronic states, 2 runs (2 to 8 atoms): 9 to 11 s each on 8 vCPUs (AMD EPYC).", "optB88-vdW single point of a molecule in the DFT code, with a search for lower electronic states, 2 runs (2 to 8 atoms): 10 to 11 s each on 8 vCPUs (AMD EPYC).", "RPBE single point of a molecule in the DFT code, with a search for lower electronic states, 2 runs (2 to 8 atoms): 5 to 6 s each on 8 vCPUs (AMD EPYC).", "rev-vdW-DF2 single point, with a search for lower electronic states (184 atoms): 968 s on 16 vCPUs (Intel Xeon).", "optB88-vdW single point, with a search for lower electronic states (184 atoms): 426 s on 16 vCPUs (Intel Xeon).", "RPBE single point, with a search for lower electronic states (184 atoms): 358 s on 16 vCPUs (AMD EPYC).", "rev-vdW-DF2 single points on 4 structures in the DFT code, with a search for lower electronic states (186 atoms): 3,390 s on 16 vCPUs (Intel Xeon).", "optB88-vdW single points on 4 structures in the DFT code, with a search for lower electronic states (186 atoms): 2,012 s on 16 vCPUs (Intel Xeon).", "RPBE single points on 4 structures in the DFT code, with a search for lower electronic states (186 atoms): 6,362 s on 16 vCPUs (Intel Xeon).", "r²SCAN+rVV10 force constants by finite differences in the DFT code, 6 runs (178 to 186 atoms): 398 to 10,996 s each on 16 vCPUs (AMD EPYC, Intel Xeon).", "r²SCAN+rVV10 force constants by finite differences in the DFT code, 2 runs (2 to 8 atoms): 29 to 353 s each on 8 vCPUs (AMD EPYC, Intel Xeon)."]}